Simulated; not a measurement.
{"formula": "La4Mg3Pd", "space_group": "P4/mmm", "property": "electric field gradients and quadrupole couplings", "method": {"name": "r²SCAN", "program": "our DFT code", "known_error": "In our tests on 74 crystals, 83 quadrupole couplings of various elements lay typically 10% from the measured ones, and within 25% four times in five, though small ones can be far off."}, "notes": ["The gradients are for atoms at rest. Vzz is the tensor's principal value of largest size. A coupling is the size of eQVzz/h, for the isotope's tabulated quadrupole moment Q (Stone, IAEA, INDC(NDS)-0833, 2021). A site's number counts its element's sites in the structure's order.", "The gradient at Pd is what is left of large parts that cancel. In our repeats of gradients over 0.3 × 10²¹ V/m² that passed our other checks, our DFT code's and VASP's sizes differed by over a quarter at 3 of 36 sites of Pd and 12 of 55 of Pt."], "caution": "Some of these results are doubtful; see the notes after them.", "structure": {"cell": {"a": 3.886, "c": 15.681}, "sites": [["La", "2g", 0, 0, 0.1292], ["La", "2g", 0, 0, 0.3945], ["Mg", "1c", 0.5, 0.5, 0], ["Mg", "2h", 0.5, 0.5, 0.2585], ["Pd", "1d", 0.5, 0.5, 0.5]], "relaxed_in": "r²SCAN", "starting_structure": "a calculated one from the Alexandria database"}, "values": {"sites": {"La1": {"Vzz_1e21_V_per_m2": -1.56, "asymmetry": 0.0, "Vzz_axis": "along c", "isotope": "139La", "quadrupole_coupling_size_MHz": 7.75, "highest_NQR_line_MHz": 1.66}, "La2": {"Vzz_1e21_V_per_m2": 5.43, "asymmetry": 0.0, "Vzz_axis": "along c (towards a neighbouring La)", "isotope": "139La", "quadrupole_coupling_size_MHz": 27.0, "highest_NQR_line_MHz": 5.79}, "Mg1": {"Vzz_1e21_V_per_m2": 0.19, "asymmetry": 0.0, "isotope": "25Mg", "quadrupole_coupling_size_MHz": 0.938, "highest_NQR_line_MHz": 0.281}, "Mg2": {"Vzz_1e21_V_per_m2": 0.28, "asymmetry": 0.0, "isotope": "25Mg", "quadrupole_coupling_size_MHz": 1.34, "highest_NQR_line_MHz": 0.401}, "Pd": {"Vzz_1e21_V_per_m2": -4.35, "asymmetry": 0.0, "isotope": "105Pd", "quadrupole_coupling_size_MHz": 69.4, "highest_NQR_line_MHz": 20.8}}}, "ground_state": {"method": "r²SCAN", "program": "our DFT code", "energy_above_hull_meV_per_atom": 38, "magnetic_order": "none"}, "notes_on_the_results": {"notes": ["At La1, a coarser mesh of k-points changes the gradient by 8%.", "At Mg1, Mg2 and Pd, a coarser mesh of k-points may change the gradient by up to a quarter, or by 0.04 × 10²¹ V/m² where it is small."]}, "run_times": {"this_property": ["Our DFT code, r²SCAN single point with electric field gradients (8 atoms, 1,734 k-points): 12 s on 16 vCPUs (AMD EPYC).", "Our DFT code, r²SCAN single point with electric field gradients (8 atoms, 768 k-points): 23 s on 4 vCPUs (AMD EPYC).", "Together these used 4.7 vCPU-minutes."]}}